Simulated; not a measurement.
{"formula": "CaPd2Ag4", "space_group": "I4/mmm", "property": "plasma frequency and Fermi velocity", "method": {"name": "r²SCAN", "program": "The DFT code and BoltzTraP2 26.3.1", "known_error": "In our tests on 28 metals, its plasma frequencies missed the measured ones by 13% in the median and were mostly too high, most of all in the magnets Fe and FeSn, at 1.7 and 2.6 times the measured."}, "notes": ["BoltzTraP2 interpolated the bands from 405 irreducible k-points. The sums over the Fermi surface are at 300 K, without spin–orbit coupling. The plasma frequency is Drude's, unscreened. All electrons are taken to have one mean free path λ, which isn't calculated. Correlations that make electrons heavier are left out."], "structure": {"cell": {"a": 6.912, "c": 5.42}, "sites": [["Ca", "2a", 0, 0, 0], ["Pd", "4d", 0, 0.5, 0.25], ["Ag", "8h", 0.301, 0.301, 0]], "relaxed_in": "r²SCAN", "starting_structure": "a calculated one from the Alexandria database"}, "values": {"plasma_frequency_eV": 4.98, "rms_fermi_velocity_1e5_m_per_s": 7.59, "resistivity_times_mean_free_path_1e-16_ohm_m2": 15.4, "lowest_plasma_frequency_eV": 4.38, "highest_plasma_frequency_eV": 5.25, "resistivity_times_mean_free_path_along_best_axis_1e-16_ohm_m2": 13.8, "resistivity_times_mean_free_path_along_worst_axis_1e-16_ohm_m2": 20.5}, "ground_state": {"method": "r²SCAN", "program": "dft", "energy_above_hull_meV_per_atom": 71, "magnetic_order": "none"}, "notes_on_the_results": {"notes": ["The plasma frequency is 5.25 eV in the ab plane and 4.38 along c, with a root mean square of 4.98. On their own k-mesh, these sums have 0.30 states per eV and atom at the Fermi level.", "The resistivity times λ is 13.8 × 10⁻¹⁶ Ω m² in the ab plane and 20.5 along c, with a harmonic mean of 15.4."]}, "run_times": {"this_property": ["r²SCAN single point with band energies, 2 runs (7 atoms, 320 k-points): 18 s (bands at 75 k-points) and 20 s (bands at 150 k-points) on 4 vCPUs (AMD EPYC).", "r²SCAN single point with band energies, 3 runs (7 atoms, 320 k-points): from 12 s to 16 s (both of those: bands at 320 k-points) on 16 vCPUs (AMD EPYC), summing to 43 s.", "BoltzTraP2, band interpolation and Boltzmann transport, 3 runs (7 atoms, 5 bands): from 11 s (150 irreducible k-points) to 15 s (405 irreducible k-points) on 4 vCPUs (AMD EPYC), summing to 40 s.", "Together these used 17 vCPU-minutes."]}}